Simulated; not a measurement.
{"formula": "Hf2PdCu3Al2", "space_group": "P3m1", "property": "relaxed structure and formation energy", "method": {"name": "r²SCAN", "program": "dft", "known_error": "On alloys and other crystals with few anions or none in our tests, it missed measured formation enthalpies by 0.05 eV per atom and volumes by 1.5% on average. Its competing phases and elements may have used any of our builds. Put on one zero, their energies agreed within 0.13 meV per atom in nine of ten, but about one magnetic run in fifty ended in another state."}, "notes": ["A learned potential took the relaxation's first steps, and DFT finished it. No distortion of lower symmetry was looked for, except any that an order of spins or orbitals brings, so the crystal may be unstable against one.", "The values with spin–orbit coupling rest on a further run, with no atom moved. All the others leave it out.", "The hull is built from a list of measured and predicted phases of these elements, in the same method. Most of those were relaxed by a learned potential and then loosely by DFT, which in a few left the potential's cell as it was.", "In our tests the cohesive energies of 22 transition metals missed by 0.4 eV per atom on average, and a compound carries its elements' errors in proportion.", "The states at the Fermi level are averaged over about 0.1 eV.", "A label such as Hf1 counts that element's sites, in the structure's order.", "The formation energy is relative to hcp Hf, fcc Pd (ferromagnetic in r²SCAN, unlike the real metal; the moments lower that metal by about 10 meV per Pd atom), fcc Cu and fcc Al.", "Our list of phases has no other structure of this formula, so none was compared."], "values": {"formation_energy_eV_per_atom": -0.474, "energy_above_hull_meV_per_atom": 27, "cohesive_energy_eV_per_atom": 4.94, "band_gap_eV": 0.0, "states_at_fermi_level_per_eV_per_atom": 0.3, "unenhanced_sommerfeld_coefficient_mJ_per_K2_per_mol_of_atoms": 0.7, "density_g_per_cm3": 9.49, "volume_Å3_per_atom": 15.48, "magnetic_order": "none", "formation_energy_with_spin_orbit_eV_per_atom": -0.473, "band_gap_with_spin_orbit_eV": 0.0, "states_at_fermi_level_with_spin_orbit_per_eV_per_atom": 0.3, "dimensions_of_bonding": 3, "is_polar": true, "nearest_neighbours_Å": {"Cu–Al": 2.5, "Pd–Al": 2.57, "Hf–Cu": 2.65}, "neighbours": {"Hf1": "7 Cu (1 at 2.65, 3 at 2.74 and 3 at 2.77 Å), 1 Pd at 2.73 Å and 6 Al (3 at 3.07 and 3 at 3.09 Å)", "Hf2": "5 Cu (1 at 2.71, 1 at 2.76 and 3 at 2.77 Å), 3 Pd at 2.78 Å and 6 Al (3 at 3.22 and 3 at 3.26 Å)", "Pd": "3 Al at 2.57 Å, 4 Cu (1 at 2.66 and 3 at 2.82 Å) and 4 Hf (1 at 2.73 and 3 at 2.78 Å)", "Cu1": "3 Al at 2.56 Å, 4 Hf (1 at 2.65 and 3 at 2.77 Å), 1 Pd at 2.66 Å and 3 Cu at 2.80 Å", "Cu2": "3 Al at 2.51 Å, 4 Cu (1 at 2.58 and 3 at 2.80 Å) and 4 Hf (1 at 2.71 and 3 at 2.74 Å)", "Cu3": "3 Al at 2.50 Å, 1 Cu at 2.58 Å, 4 Hf (1 at 2.76 and 3 at 2.77 Å) and 3 Pd at 2.82 Å", "Al1": "6 Cu (3 at 2.51 and 3 at 2.56 Å) and 6 Hf (3 at 3.07 and 3 at 3.22 Å)", "Al2": "3 Cu at 2.50 Å, 3 Pd at 2.57 Å and 6 Hf (3 at 3.09 and 3 at 3.26 Å)"}, "shortest_distances_of_other_pairs_Å": {"Al–Al": 3.77}, "lowest_mixture_of_other_formulas": [{"formula": "Hf3PdCu2Al3", "space_group": "P-62m", "share_of_atoms": 0.512, "formation_energy_eV_per_atom": -0.579, "structure_is_from": "our own calculations"}, {"formula": "HfPdCu4", "space_group": "F-43m", "share_of_atoms": 0.225, "formation_energy_eV_per_atom": -0.333, "structure_is_from": "OQMD"}, {"formula": "Hf6Cu16Al7", "space_group": "Fm-3m", "share_of_atoms": 0.201, "formation_energy_eV_per_atom": -0.364, "structure_is_by_analogy": true}, {"formula": "PdAl", "space_group": "P2_13", "share_of_atoms": 0.061, "formation_energy_eV_per_atom": -0.926, "structure_is_from": "the Materials Project"}], "energy_above_that_mixture_meV_per_atom": 27}, "structure": {"cell": {"a": 4.215, "c": 8.049}, "sites": [["Hf", "1a", 0, 0, 0], ["Hf", "1b", "1/3", "2/3", 0.4936], ["Pd", "1a", 0, 0, 0.6604], ["Cu", "1a", 0, 0, 0.3294], ["Cu", "1b", "1/3", "2/3", 0.1573], ["Cu", "1b", "1/3", "2/3", 0.8366], ["Al", "1c", "2/3", "1/3", 0.2321], ["Al", "1c", "2/3", "1/3", 0.7635]], "relaxed_in": "r²SCAN", "before_relaxation": {"source": "a calculated one from the Open Quantum Materials Database", "space_group": "P3m1", "cell": {"a": 4.234, "c": 8.073}, "sites": [["Hf", "1a", 0, 0, 0], ["Hf", "1b", "1/3", "2/3", 0.4919], ["Pd", "1a", 0, 0, 0.6611], ["Cu", "1a", 0, 0, 0.3298], ["Cu", "1b", "1/3", "2/3", 0.1551], ["Cu", "1b", "1/3", "2/3", 0.8364], ["Al", "1c", "2/3", "1/3", 0.2414], ["Al", "1c", "2/3", "1/3", 0.7501]]}}, "notes_on_the_results": {"notes": ["No lower state came from starting with parallel or opposed spins."]}, "run_times": {"relaxation_and_ground_state": ["The learned potential PET-MAD, first guess at the structure, which DFT may not use (8 atoms): 11 s on 4 vCPUs (Intel Xeon).", "r²SCAN single point, 9 runs (8 atoms): from 10 s (500 k-points, light settings) to 26 s (882 k-points) on 4 vCPUs (AMD EPYC), summing to 2.5 min.", "r²SCAN single point, 4 runs (16 atoms, spin-polarised, light settings): from 17 s (225 k-points) to 35 s (250 k-points) on 16 vCPUs (AMD EPYC), summing to 1.7 min.", "r²SCAN relaxation (8 atoms, 375 k-points, 5 steps): 11 s on 16 vCPUs (AMD EPYC).", "r²SCAN single point with band energies (8 atoms, 450 k-points, bands at 212 k-points): 14 s on 16 vCPUs (AMD EPYC).", "r²SCAN single point with density of states (8 atoms, 196 k-points, 1,568-point k-mesh for the density of states): 32 s on 4 vCPUs (AMD EPYC).", "r²SCAN+SOC single point with density of states (8 atoms, 196 k-points, 1,568-point k-mesh for the density of states): 18 s on 16 vCPUs (AMD EPYC).", "Together these used 52 vCPU-minutes."]}}